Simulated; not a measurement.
{"formula": "Zr3Pd2Zn7", "space_group": "R-3m", "property": "electric field gradients and quadrupole couplings", "method": {"name": "r²SCAN", "program": "our DFT code", "known_error": "In our tests on 74 crystals, none a known magnet or with a U, 83 quadrupole couplings lay typically 10% from the measured ones, but small ones can be far off, and in four salts with nearly degenerate d orbitals Fe's Mössbauer splittings were mostly 1.6 to 3 times too large."}, "notes": ["The gradients are for atoms at rest. Vzz is the tensor's principal value of largest size. A coupling is the size of eQVzz/h, for the isotope's tabulated quadrupole moment Q (Stone, IAEA, INDC(NDS)-0833, 2021). A site's number counts its element's sites in the structure's order.", "The gradient at Pd is what is left of large parts that cancel. In our repeats of gradients over 0.3 × 10²¹ V/m² that passed our other checks, our DFT code's and VASP's sizes differed by over a quarter at 3 of 36 sites of Pd and 12 of 55 of Pt.", "The gradients are those of the magnetic state, whose order, uneven filling of the orbitals or slight distortion can give a site a gradient or an asymmetry that the structure's symmetry forbids. Where it makes a site's atoms differ, the largest is given. An NQR line leaves out the hyperfine field of that order, which would split it.", "The remaining notes are on the crystal's structure and ground state.", "r²SCAN can give a metal moments that are too large, or that the real one lacks, and can choose the wrong order."], "caution": "Some of these results are doubtful; see the notes after them.", "values": {"sites": {"Zr1": {"Vzz_1e21_V_per_m2": 6.47, "asymmetry": 0.0, "isotope": "91Zr", "quadrupole_coupling_size_MHz": 27.5, "highest_NQR_line_MHz": 8.26}, "Zr2": {"Vzz_1e21_V_per_m2": 1.32, "asymmetry": 0.0, "isotope": "91Zr", "quadrupole_coupling_size_MHz": 5.62, "highest_NQR_line_MHz": 1.69}, "Pd": {"Vzz_1e21_V_per_m2": -0.97, "asymmetry": 0.0, "isotope": "105Pd", "quadrupole_coupling_size_MHz": 15.5, "highest_NQR_line_MHz": 4.65}, "Zn1": {"Vzz_1e21_V_per_m2": 3.74, "asymmetry": 0.0, "Vzz_axis": "along c", "isotope": "67Zn", "quadrupole_coupling_size_MHz": 11.0, "highest_NQR_line_MHz": 3.31}, "Zn2": {"Vzz_1e21_V_per_m2": -2.96, "asymmetry": 0.07, "Vzz_axis": "at 82° to its shortest bond (to Zn)", "isotope": "67Zn", "quadrupole_coupling_size_MHz": 8.72, "highest_NQR_line_MHz": 2.61}}}, "structure": {"cell": {"a": 5.153, "c": 25.343}, "sites": [["Zr", "3a", 0, 0, 0], ["Zr", "6c", 0, 0, 0.1451], ["Pd", "6c", 0, 0, 0.3344], ["Zn", "3b", 0, 0, 0.5], ["Zn", "18h", 0.1644, 0.8356, 0.2495]], "relaxed_in": "r²SCAN", "starting_structure": "a calculated one from the Alexandria database"}, "ground_state": {"method": "r²SCAN", "program": "our DFT code", "energy_above_hull_meV_per_atom": 45, "magnetic_order": "ferromagnetic"}, "notes_on_the_results": {"notes": ["At Zr1, Zr2 and Pd, a coarser mesh of k-points may change the gradient by up to a quarter, or by 0.04 × 10²¹ V/m² where it is small."]}, "run_times": {"this_property": ["Our DFT code, r²SCAN single point with electric field gradients, 2 runs (12 atoms, spin-polarised): 33 s (500 k-points) and 94 s (1,323 k-points) on 16 vCPUs (Intel Xeon)."]}}